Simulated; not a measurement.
{"formula": "La2Ag4InSn3", "space_group": "P-4m2", "property": "relaxed structure and formation energy", "method": {"name": "r²SCAN", "program": "dft", "known_error": "On alloys and other crystals with few anions or none in our tests, it missed measured formation enthalpies by 0.05 eV per atom and volumes by 1.5% on average. Its competing phases and elements may have used any of our builds. Put on one zero, their energies agreed within 0.13 meV per atom in nine of ten, but about one magnetic run in fifty ended in another state."}, "notes": ["A learned potential took the relaxation's first steps, and DFT finished it. No distortion of lower symmetry was looked for, except any that an order of spins or orbitals brings, so the crystal may be unstable against one.", "The values with spin–orbit coupling rest on a further run, with no atom moved. All the others leave it out.", "The hull is built from a list of measured and predicted phases of these elements, in the same method. Most of those were relaxed by a learned potential and then loosely by DFT, which in a few left the potential's cell as it was.", "In our tests the cohesive energies of 22 transition metals missed by 0.4 eV per atom on average, and a compound carries its elements' errors in proportion.", "The states at the Fermi level are averaged over about 0.1 eV.", "A label such as Ag1 counts that element's sites, in the structure's order.", "Our list of phases has no other structure of this formula, so none was compared.", "r²SCAN puts grey tin, the reference for Sn, about 0.1 eV per atom too far below white tin, the metal (against the real difference in Mehl et al., arXiv:2010.07168). So a metal's formation energy can be about 0.1 eV too high for each Sn atom, as our fit to measured intermetallics also finds, with a wide scatter. That changes its energy above the hull only where elemental Sn is a competing phase."], "values": {"formation_energy_eV_per_atom": -0.466, "energy_above_hull_meV_per_atom": 23, "cohesive_energy_eV_per_atom": 3.62, "band_gap_eV": 0.0, "states_at_fermi_level_per_eV_per_atom": 0.36, "unenhanced_sommerfeld_coefficient_mJ_per_K2_per_mol_of_atoms": 0.86, "density_g_per_cm3": 8.01, "volume_Å3_per_atom": 24.47, "magnetic_order": "none", "formation_energy_with_spin_orbit_eV_per_atom": -0.468, "band_gap_with_spin_orbit_eV": 0.0, "states_at_fermi_level_with_spin_orbit_per_eV_per_atom": 0.36, "dimensions_of_bonding": 3, "is_polar": false, "nearest_neighbours_Å": {"Ag–Sn": 2.66, "Ag–In": 2.81, "La–Sn": 3.45}, "neighbours": {"La": "6 Sn (4 at 3.45 and 2 at 3.83 Å), 8 Ag (4 at 3.52 and 4 at 3.63 Å) and 2 In at 3.83 Å [1 more Sn at 4.42 Å]", "Ag1 and Ag2": "4 Sn at 2.78 Å, 4 Ag at 3.22 Å and 4 La at 3.63 Å", "Ag3": "3 Sn (1 at 2.66 and 2 at 2.81 Å), 2 In at 2.81 Å and 4 La at 3.52 Å", "In": "4 Ag at 2.81 Å, 4 Sn at 3.22 Å and 4 La at 3.83 Å [distorted cuboctahedron]", "Sn1": "4 Ag at 2.81 Å, 4 In at 3.22 Å and 4 La at 3.83 Å [distorted cuboctahedron]", "Sn2": "5 Ag (1 at 2.66 and 4 at 2.78 Å) and 4 La at 3.45 Å"}, "lowest_mixture_of_other_formulas": [{"formula": "La3Ag4Sn4", "space_group": "Immm", "share_of_atoms": 0.575, "formation_energy_eV_per_atom": -0.645, "structure_is_from": "the Materials Project"}, {"formula": "LaAg6In6", "space_group": "Immm", "share_of_atoms": 0.167, "formation_energy_eV_per_atom": -0.247, "structure_is_from": "Alexandria"}, {"formula": "La2Ag3Sn6", "space_group": "Cmcm", "share_of_atoms": 0.167, "formation_energy_eV_per_atom": -0.433, "structure_is_by_analogy": true}, {"formula": "Ag3In", "space_group": "Pmmn", "share_of_atoms": 0.091, "formation_energy_eV_per_atom": -0.054, "structure_is_by_analogy": true}], "energy_above_that_mixture_meV_per_atom": 23}, "structure": {"cell": {"a": 4.55, "c": 11.819}, "sites": [["La", "2g", 0, 0.5, 0.2393], ["Ag", "1a", 0, 0, 0], ["Ag", "1b", 0.5, 0.5, 0], ["Ag", "2g", 0, 0.5, 0.6398], ["In", "1c", 0.5, 0.5, 0.5], ["Sn", "1d", 0, 0, 0.5], ["Sn", "2g", 0, 0.5, 0.8649]], "relaxed_in": "r²SCAN", "before_relaxation": {"source": "a calculated one from the Alexandria database", "space_group": "P-4m2", "cell": {"a": 4.622, "c": 11.704}, "sites": [["La", "2g", 0, 0.5, 0.2377], ["Ag", "1a", 0, 0, 0], ["Ag", "1b", 0.5, 0.5, 0], ["Ag", "2g", 0, 0.5, 0.6388], ["In", "1c", 0.5, 0.5, 0.5], ["Sn", "1d", 0, 0, 0.5], ["Sn", "2g", 0, 0.5, 0.8661]]}}, "notes_on_the_results": {"notes": ["The formation energy is relative to double hcp La, fcc Ag, tetragonal In and grey Sn.", "No lower state came from starting with parallel or opposed spins."]}, "run_times": {"relaxation_and_ground_state": ["The learned potential PET-MAD, first guess at the structure, which DFT may not use (10 atoms): 14 s on 4 vCPUs (AMD EPYC).", "r²SCAN single point, 9 runs: from 12 s (10 atoms, 128 k-points, light settings) to 49 s (20 atoms, 64 k-points, spin-polarised, light settings) on 4 vCPUs (AMD EPYC), summing to 4.1 min.", "r²SCAN single point, 2 runs (20 atoms, 64 k-points, spin-polarised, light settings): 20 to 26 s each on 16 vCPUs (AMD EPYC).", "r²SCAN relaxation (10 atoms, 144 k-points, 5 steps): 33 s on 4 vCPUs (AMD EPYC).", "r²SCAN relaxation (10 atoms, 384 k-points, 5 steps): 21 s on 16 vCPUs (AMD EPYC).", "r²SCAN single point with band energies (10 atoms, 196 k-points, bands at 93 k-points): 12 s on 16 vCPUs (AMD EPYC).", "r²SCAN single point with density of states (10 atoms, 147 k-points, 1,176-point k-mesh for the density of states): 19 s on 16 vCPUs (AMD EPYC).", "r²SCAN+SOC single point with density of states (10 atoms, 147 k-points, 1,176-point k-mesh for the density of states): 52 s on 16 vCPUs (AMD EPYC).", "Together these used 60 vCPU-minutes."]}}